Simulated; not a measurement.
{"formula": "Y2Co5Si4", "space_group": "Fmmm", "property": "orbital make-up of the electronic states", "method": {"name": "r²SCAN, with Löwdin's projections of the states", "program": "our DFT code", "known_error": "In our tests on 61 crystals, our DFT code and VASP agreed within 0.05 eV on a centre and 1 point on a share nine times in ten, but another choice of orbitals often changes a share by 10 to 60% of itself, and typically moves a centre by 0.1 eV, or by 0.3 for an early metal's d and 0.7 for a metal's p."}, "notes": ["Our DFT code projects the states on free atoms' orbitals, made orthogonal by Löwdin's method, and our own script averages over energy, so counts and shares are approximate.", "A shell's centre is the mean energy of the middle 80% of its filled states, over all its element's atoms, and its marks are the means around their 10% and 90% points. Its count includes its share of the bonds, so a formally empty shell has one too.", "Energies are from the Fermi level, and states are counted down to −12 eV, or −17 for Y 4d and Si 3p. A shell may have gaps between its marks, so its centre is a mean and needn't be a level. Weight in a distant band can pull a mark far out, and the centre too.", "Densities of states are of both spins, and are converged to about 5%, except beside narrow peaks and in dips. Those at the Fermi level are averaged over about 0.1 eV, so beside a steep edge they take in its tail.", "The rest of the states lies in shells that aren't named, such as most elements' outer s, or in no orbital, as between the atoms. Most metals' empty p shells aren't projected on, so their neighbours' counts and shares take in part of that weight.", "The d shell of Y is wide enough to take in part of the neighbours' states, so its weight in the filled states and at the Fermi level can be too high.", "The remaining notes are on the crystal's structure and ground state.", "r²SCAN puts the magnetic metals Cr, Fe and Co too low in energy beside many of their compounds, so one that has been made can seem unstable, most of all where that element is among its competing phases."], "caution": "The crystal's structure or ground state is in some doubt; see the notes after the results.", "values": {"filled_shells": {"Y 4d": {"electrons_per_atom": 2.2, "centre_eV": -2.72, "lower_mark_eV": -7.8, "upper_mark_eV": -0.4}, "Co 3d": {"electrons_per_atom": 8.0, "centre_eV": -2.15, "lower_mark_eV": -4.1, "upper_mark_eV": -0.8}, "Si 3p": {"electrons_per_atom": 2.9, "centre_eV": -3.99, "lower_mark_eV": -6.7, "upper_mark_eV": -1.5}}, "states_at_the_fermi_level_per_eV_per_atom": 0.53, "mean_states_per_eV_per_atom_in_ranges_from_the_fermi_level": {"−1.5 to 0 eV": 0.93, "−0.3 to 0 eV": 0.46, "0 to 0.3 eV": 0.58, "0 to 1.5 eV": 0.58}, "shares_at_the_fermi_level_percent": {"Co 3d": 55, "Y 4d": 18, "Si 3p": 18, "the rest": 9}, "states_at_the_fermi_level_per_eV_per_atom_of_its_element": {"Y 4d": 0.52, "Co 3d": 0.64, "Si 3p": 0.26}}, "structure": {"cell": {"a": 5.333, "b": 9.181, "c": 12.857}, "sites": [["Y", "8i", 0, 0, 0.3672], ["Co", "4a", 0, 0, 0], ["Co", "8e", 0.25, 0.25, 0], ["Co", "8f", 0.25, 0.25, 0.25], ["Si", "16m", 0, 0.1505, 0.1331]], "relaxed_in": "r²SCAN", "starting_structure": "a calculated one from the Alexandria database"}, "ground_state": {"method": "r²SCAN", "program": "our DFT code", "energy_above_hull_meV_per_atom": 106, "magnetic_order": "antiferromagnetic"}, "notes_on_the_results": {"notes": ["Within 1.5 eV of the Fermi level the density of states, per eV and atom and averaged over about 0.1 eV, is highest (1.64) at the lower end of that range. Within 1.5 eV of the Fermi level it is lowest (0.37) at the upper end of that range.", "The remaining notes are on the crystal's structure and ground state.", "DFT often gives a metal weak moments that the real one lacks, so this one's may not be real.", "Against the structure on which the magnetic orders were first compared, the lowest one's relaxation strains the crystal by up to 1.4% and shifts atoms by up to 0.05 Å."]}, "run_times": {"this_property": ["Our DFT code, r²SCAN single point with density of states (11 atoms, 8×8×8 k-mesh, 15×15×15 k-mesh for the density of states, spin-polarised): 3.9 min on 16 vCPUs (Intel Xeon)."]}}